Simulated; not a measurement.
{"formula": "WMoTe2Se2", "space_group": "P-6m2", "property": "point defect", "of": {"defect": "N on Se's site"}, "method": {"name": "r²SCAN+rVV10 supercell at one k-point, searched from several starting structures in PBEsol, corrected for its size, and set against HSE06's band edges", "program": "VASP 6.6.1, with our DFT code for the band edges and the permittivity, and pydefect 0.10.1 for the correction", "known_error": "Twenty-four acceptors' levels were 0.26 eV from measured ones on average, and mostly too deep; formation energies were 0.5 eV off for Schottky and Frenkel pairs, nearly all in halides, and a like calculation of neutral oxygen vacancies was 0.8 eV off."}, "notes": ["Charges from +1 to −1 were calculated, in a supercell of 54 atoms whose images lie 10.2 Å apart. There, at one mean-value k-point, away from Γ, VASP relaxed eight defect structures with PBEsol, and then, with r²SCAN+rVV10, the best at each charge that the defect held. A relaxation stops, often at its first step in the second functional, once it is predicted to gain under 4 meV more in the first or 8 meV in the second, and that gain is counted. One that runs out of steps may have up to 50 meV left. The size correction (after Kumagai and Oba) uses a static permittivity of 7.5 to 18.2 by axis.", "N₂ is taken as no richer than at 1000 K and 1 bar, and all else is at 0 K.", "Only the nearest neighbours are listed, so longer bonds may be left out.", "The remaining notes are on the crystal's structure and ground state.", "Without spin–orbit coupling, a narrow gap in r²SCAN+rVV10 of a compound of Sb, Te, Hg or Tl can be too wide as well as too narrow.", "With spin–orbit coupling a gap in r²SCAN+rVV10 is usually too narrow, so it needn't be nearer the real one than the gap without."], "caution": "Some of these results are doubtful; see the notes after them.", "values": {"host_band_gap_eV": 1.06, "stable_charges": [0, -1], "transition_levels": [{"charges": "0/-1", "above_valence_band_eV": 0.07, "below_conduction_band_eV": 0.98, "kind": "shallow acceptor"}], "formation_energy_with_fermi_level_at_valence_band_top_eV": {"0": 1.96, "-1": 2.03}, "formation_energy_with_fermi_level_in_mid_gap_eV": 1.5, "growth_for_these_energies": {"favours_the_defect": "most", "chemical_potentials_from_elements_at_0_K_eV": {"N": -1.03, "Se": -0.9}, "in_equilibrium_with": ["the phases into which the crystal would decompose, in its place", "N₂ gas at 1000 K and 1 bar", "solid WSe₂ from the Materials Project", "solid WN from OQMD"]}}, "structure": {"cell": {"a": 3.412, "c": 13.708}, "sites": [["W", "1a", 0, 0, 0], ["Mo", "1d", "1/3", "2/3", 0.5], ["Te", "2g", 0, 0, 0.3655], ["Se", "2h", "1/3", "2/3", 0.1187]], "relaxed_in": "r²SCAN+rVV10", "starting_structure": "a calculated one from the Alexandria database"}, "ground_state": {"method": "r²SCAN+rVV10", "program": "our DFT code", "energy_above_hull_meV_per_atom": 35, "magnetic_order": "none"}, "notes_on_the_results": {"notes": ["Aligned by the mean electrostatic potential, HSE06's valence-band top lies 0.18 eV below r²SCAN+rVV10's, and its conduction-band bottom 0.11 eV above r²SCAN+rVV10's, whose gap is 0.76 eV with the supercell's settings. These values leave out spin–orbit coupling, which narrows the ground state's gap by 0.13 eV. Unless it is said below, a deep level stays put while those edges move, so its depth changes by that edge's shift.", "The level (0/−1) is shallow: no deeper state of its hole was found by a search that began in PBEsol, and a hydrogen-like model with a calculated band mass of 1 free-electron masses binds it by roughly 0.074 eV.", "At a charge of −1, it has 3 W at 2.03 Å, where Se had 3 W at 2.56 Å, and lies 0.7 Å off the site.", "These energies put the crystal 35 meV per atom above its competing phases of other formulas, so it is taken as level with them, which narrows the chemical potentials' range or fixes them."]}, "run_times": {"this_property": ["Our DFT code, r²SCAN single point, 2 runs (6 atoms): 8 s (98 k-points) and 11 s (363 k-points) on 4 vCPUs (AMD EPYC).", "Our DFT code, r²SCAN single point with band energies, 2 runs (6 atoms, 243 k-points): 10 s (bands at 18 k-points) and 21 s (bands at 98 k-points) on 4 vCPUs (AMD EPYC).", "Our DFT code, HSE06 single point with band energies (6 atoms, 128 k-points, bands at 3 k-points): 1.7 min on 16 vCPUs (Intel Xeon).", "Our DFT code, HSE06 single point (6 atoms, 128 k-points): 29 s on 16 vCPUs (AMD EPYC).", "Our DFT code, r²SCAN single point with band energies (6 atoms, 243 k-points, bands at 4 k-points): 10 s on 4 vCPUs (Intel Xeon).", "Our DFT code, r²SCAN DFPT Γ-point phonons, permittivity and Born charges with their ground state (6 atoms, 363 k-points, further k-points of its own for the field's response): 38 s on 16 vCPUs (AMD EPYC).", "pydefect, finite-size charge corrections, 7 runs: 2 s each on 4 vCPUs (AMD EPYC), summing to 14 s.", "Its runs, timed or not, include those on the perfect crystal, and any on an element, but not those behind its hull of competing phases."]}}